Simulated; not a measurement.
{"film": "amorphous In–Ga–Zn oxide (In:Ga:Zn = 2:3:1)", "defect": "one H in an oxygen vacancy", "series": "Single H atoms in oxygen vacancies in amorphous In–Ga–Zn oxide (In:Ga:Zn = 2:3:1), from site to site", "method": "Plane-wave PAW DFT in our DFT code, at the one k-point (¼, ¼, ¼) and at the film's own fixed lattice. r²SCAN found the structures, with the middle of a smooth cutoff at 330 eV in the searches and then at 540 eV. HSE06, DD-PBE0 and HISS are single points at those structures, at 510 eV. DD-PBE0 has 1/ε∞ = 0.282 of exact exchange, by the film's calculated ε∞, and HISS is a double range-separated hybrid. An even number of electrons was relaxed without spin, and then tested for a lower magnetic state in r²SCAN, but in the hybrids only at saddles with a narrow gap. \"HSE06, relaxed\" is no single point, but has each structure converged again in HSE06. At each charge DFT relaxed starting structures about the site, and for a full shell that stayed there a learned potential proposed more. The lowest form at the site was taken, which needn't be the lowest in the cell. Where hops were searched, it then settled, step by step, into any lower minimum that it reaches with its electrons kept, either over less than 0.2 eV or, if that minimum is no hop away, by a way no higher than its lowest hop. Values are for the settled form unless they say otherwise. Only forms with the H on metal were searched, and a hydroxyl beside trapped electrons may lie lower. Further electrons count as the defect's if a metal within 4.2 Å of the H has a good share of them, so their trap may be a new bond beside it. Some starts at −1 moved metals or an O by 1 to 3 Å to make room for one, and how fast such a form arises is unknown. The learned potential followed up only the first round of those starts, and only where that gave a new or lower form. A formation energy has the Fermi level at the conduction edge, counts O from ½O₂ and H from ½H₂ at rest, and has Kumagai and Oba's correction for a charge's images. A level (q/q′) is the Fermi level at which those charges tie. Levels are counted from the same method's conduction edge in the perfect cell, with its atoms at rest, so a negative one is in the gap and a positive one in the band. That edge is at Γ, from a 2×2×2 mesh. Electrons that spread over more than a quarter of the atoms are the band's, and give no value. Atoms' shares and charges, lengths and harmonic wavenumbers are r²SCAN's. A free energy adds the ideal gas and three modes for each atom that comes or goes, and no other change in the film's vibrations or edges. To see whether the glass itself had relaxed, each full shell's form was undone, with any missing O put back in the best of up to 25 holes. A form one hop away wasn't, and may include such a gain. It's the end of one of the lowest few hops, and others may end lower. In, Ga and Zn count as bonded to O within 2.65, 2.35 and 2.5 Å, and to H within 2.45, 2.2 and 2.25. A bond to O is broken or made if it passes that by 0.15 Å on both sides. Coordinates are in Å from the O, the vacant site, the H or the middle of two H.", "film's_making": "The film is modelled by 8 cubic, periodic and stoichiometric cells of 174 atoms, with no surface and no hydrogen of their own. A learned potential cooled each from a melt, at 10 K/ps from 1,900 to 700 K, at no pressure. r²SCAN relaxed the cells to zero pressure, though a cube keeps a shear stress of about 1 GPa, and aged them: it put a vacancy (neutral, and +2) or a proton at each O, or a hydride beside each metal atom, relaxed, undid that and relaxed again, and kept any form that was over 0.04 eV lower with no O–O or metal–metal bond. A wider search can still find lower ones. A sputtered or ALD film isn't made so, and its structure may differ.", "known_errors": "At 34 sites r²SCAN's search was repeated with twice the effort and another seed. Of their 60 forms, 49 kept their energy within 0.05 eV. Seven came out lower, by up to 0.4 eV (about 30% of r²SCAN's gap), and four higher, by up to 0.75. Forms in five compositions were relaxed again in cells eight times as large, in r²SCAN at the lower cutoff and with no new search. Some bare vacancies then gave their electrons to the band, and fell by 0.4 to 1.5 eV (30% of r²SCAN's gap or more), so the small cell can hold forms that a film wouldn't. They were all three neutral ones whose filled level lay within 0.3 eV of the conduction edge, three of 13 from there to 0.7, and seven of nine at +1 within 0.6, but none of 13 deeper forms. With electrons kept at the defect, 39 levels moved by 0.05 eV (root mean square; 4% of that gap), and 81 formation energies by 0.06, but 20 others, in which more than five atoms move over 0.5 Å, by 0.18 (15%). At the same structures, 16 r²SCAN levels differed in VASP by 0.04 eV, and 40 formation energies by 0.07 (root mean squares; 3 and 5% of the gap). From each method's conduction edge, 29 levels lay on average 0.57 eV higher in r²SCAN than in the RPA with G₀W₀'s edge, and 0.40 higher in HSE06 (19 and 14% of G₀W₀'s gap). DD-PBE0's and HISS's differed from the RPA's by 2 and 5% of it (root mean squares), though their gaps are 17% wider. Those tests were made before starts that rearrange the film were added at −1. With about twice the starts, that form's energy then stayed within 0.05 eV at 11 of 16 sites, fell at two, by up to 0.7 eV (about half of r²SCAN's gap), and rose at three, by up to 0.5. In cells eight times as large, 20 forms with two electrons trapped beside one H were relaxed again too. Five of the nine whose filled level lay over r²SCAN's conduction edge or within 0.3 eV of it gave them to the band, but none of 11 deeper ones. With their electrons kept, their levels moved by 0.05 eV (root mean square; 3% of r²SCAN's gap). ", "lab_check": "We found no measured thermodynamic level or formation energy of this defect in an amorphous film, so those and their trends with composition are unchecked. In crystalline ZnO, r²SCAN makes H on an O site a shallow donor, as is observed. Five of hydrogen's harmonic wavenumbers in crystalline ZnO and In₂O₃ were 5.3% from measured ones in r²SCAN (root mean square, with the stretches' anharmonicity taken out), which just misses our bar of 5%. This defect's two were 8% low and 5% high. HSE06's gap of amorphous InGaZnO₄ is 21% under measured ones, and DD-PBE0's and HISS's are 8 to 9% over.", "cell": {"atoms": "In24 Ga36 Zn12 O102", "side_Å": 12.92, "film's_density_g/cm³": 5.81}, "site": "cell 8, site 119 (InGaZn), an O that was chosen at random, apart from its cell's others", "that_O_in_the_perfect_film": {"its_metals_(and_how_many_O_each_has)": "Ga at 1.84 Å (5 O), Zn at 1.97 Å (4 O), In at 2.06 Å (5 O)", "Bader_charge_e": -1.3, "electron's_potential_energy_over_the_mean_at_O_eV": -0.14, "atoms_within_3.5_Å_xyz": "O 0.00 0.00 0.00; Ga -0.22 0.08 1.83; Zn -1.32 -1.24 -0.77; In 0.87 1.12 -1.49; O 1.36 -0.81 2.32; O -2.17 0.29 -1.82; O -1.61 -1.25 2.01; O -2.14 1.32 1.49; In -2.52 1.87 -0.49; O -0.76 2.76 -1.39; O -0.56 -2.09 -2.35; O 2.15 -2.33 -0.89; In 1.80 -2.51 1.22; O -0.05 -3.32 0.68; O 1.83 2.80 -0.58; O -0.01 1.54 3.04; O 0.16 0.70 -3.39"}, "cell's_gap_eV": {"r²SCAN": 1.4, "HSE06": 2.5, "DD-PBE0": 3.52, "HISS": 3.47, "HSE06, relaxed": 2.58}, "calculated_static_permittivity_in_the_correction": 12.9, "charges": [{"charge": "+1", "starting_structures": "28", "hydrogen_is": "H on metal", "hydrogen": [{"nearest_O_Å": 2.607, "its_metals": "In at 1.77 Å (4 O), Zn at 1.92 Å (4 O)", "Bader_charge_e": -0.39}], "from_the_chosen_site_Å": 0.39, "film's_change": {"furthest_move": "Ga by 1.78 Å", "move_over_0.5_Å": "2 Ga, 4 O, 3 Zn and 1 In", "bonds_broken": "2 In–O, 2 Ga–O and 3 Zn–O", "bonds_made": "1 In–O, 2 Ga–O and 4 Zn–O"}, "atoms_within_3.5_Å_xyz": "H 0.00 0.00 0.00; In 0.62 1.08 -1.26; Zn -1.59 -1.02 -0.35; O 1.24 -0.39 2.26; Ga 1.22 1.43 1.98; O -2.19 0.56 -1.55; O -0.69 -1.85 -1.93; O 1.40 2.39 0.34; O -1.95 -1.15 1.64; O 2.10 -2.03 -0.68; In 1.73 -2.23 1.42; O -2.24 1.65 1.61; O -0.04 -3.15 0.79; O -0.77 3.03 -1.25; O 0.05 0.96 -3.23; O 2.50 0.50 -2.23; Ga 0.86 -2.76 -1.89; In -2.63 2.22 -0.35", "H's_wavenumbers_cm⁻¹": [1608, 851, 558], "formation_energy_eV": {"r²SCAN": 3.18, "HSE06": 3.25, "DD-PBE0": 3.74, "HISS": 3.98, "HSE06, relaxed": 3.31}, "of_which_the_images'_correction_in_r²SCAN_eV": 0.04, "to_add_for_a_free_energy_eV": {"note": "Those two gases can't be in equilibrium together. In H₂, water sets a far lower potential for O, which wasn't calculated."}}, {"charge": "0", "starting_structures": "12, of which 6 gave electrons to the conduction band and 1 trapped their charge elsewhere in the film", "hydrogen_is": "H on metal", "hydrogen": [{"nearest_O_Å": 2.558, "its_metals": "Zn at 1.69 Å (3 O), Ga at 1.76 Å (4 O)", "Bader_charge_e": -0.48}], "trapped_electrons": {"of_the_highest_filled_level": "In with 4 O has 33% (and gains 0.52 e)"}, "from_the_chosen_site_Å": 0.49, "film's_change": {"furthest_move": "Ga by 0.30 Å"}, "trapped_electrons'_Kohn–Sham_level_eV": {"r²SCAN": 0.12, "HSE06": -0.36, "DD-PBE0": -1.24, "HISS": -0.86, "HSE06, relaxed": -0.49}, "formation_energy_eV": {"r²SCAN": 4.5, "HSE06": 4.33, "DD-PBE0": 4.36, "HISS": 4.6, "HSE06, relaxed": 4.34}}, {"charge": "−1", "starting_structures": "69, of which 33 trapped their charge elsewhere in the film and 1 went to another place or bonding", "hydrogen_is": "H on metal", "hydrogen": [{"nearest_O_Å": 2.51, "its_metals": "Zn at 1.69 Å (4 O), In at 1.91 Å (4 O)", "Bader_charge_e": -0.43}], "trapped_electrons": {"of_the_highest_filled_level": "Ga with 3 O has 26% (and gains 0.93 e), Zn with 4 O has 6% (and gains 0.07 e), In with 4 O has 6% (and gains 0.35 e)", "closest_of_those_metals": "Ga–In at 2.82 Å, against 3.64 in the perfect film"}, "from_the_chosen_site_Å": 0.7, "film's_change": {"furthest_move": "Ga by 1.67 Å", "move_over_0.5_Å": "1 Ga and 1 O", "bonds_broken": "1 Ga–O", "bonds_made": "1 Ga–O and 1 Zn–O"}, "atoms_within_3.5_Å_xyz": "H 0.00 0.00 0.00; Zn -1.50 -0.79 -0.12; In 0.85 1.54 -0.74; O -0.68 -1.58 -1.83; O -2.24 0.78 -1.26; O 2.11 -1.77 -0.41; Ga 1.12 1.61 2.07; O -1.95 -0.86 2.01; O -0.07 -2.81 1.09; O 0.15 1.25 -2.77; Ga 0.88 -2.44 -1.66; In 1.72 -1.94 1.70; O 1.55 -0.14 2.75; O 2.67 0.79 -1.88; O -0.80 3.28 -0.89", "H's_wavenumbers_cm⁻¹": [1450, 830, 630], "trapped_electrons'_Kohn–Sham_level_eV": {"r²SCAN": -0.16, "HSE06": -0.75, "DD-PBE0": -1.64, "HISS": -1.28, "HSE06, relaxed": -0.8}, "formation_energy_eV": {"r²SCAN": 4.99, "HSE06": 4.73, "DD-PBE0": 4.4, "HISS": 4.88, "HSE06, relaxed": 4.71}, "of_which_the_images'_correction_in_r²SCAN_eV": 0.12, "to_add_for_a_free_energy_eV": {"note": "Those two gases can't be in equilibrium together. In H₂, water sets a far lower potential for O, which wasn't calculated."}}], "level_(+1/−1)_from_the_conduction_edge_eV": {"r²SCAN": 0.91, "HSE06": 0.74, "DD-PBE0": 0.33, "HISS": 0.45, "HSE06, relaxed": 0.7}, "stable_charge_at_the_conduction_edge,_before_any_hop": {"r²SCAN": "+1", "HSE06": "+1", "DD-PBE0": "+1", "HISS": "+1", "HSE06, relaxed": "+1"}, "those_methods_agree_on_it": true, "formation_energy_of_this_site's_vacancy_with_no_H,_before_any_settling_elsewhere,_by_charge_eV": {"+2": {"r²SCAN": 4.23, "HSE06": 4.42, "DD-PBE0": 5.3, "HISS": 5.47, "HSE06, relaxed": 4.51}, "0": {"r²SCAN": 3.37, "HSE06": 3.13, "DD-PBE0": 3.21, "HISS": 3.56, "HSE06, relaxed": 3.15}}, "energy_of_filling_it_from_H₂,_for_each_H,_with_electrons_at_the_conduction_edge_eV": {"from charge 0 to +1": {"r²SCAN": -0.2, "HSE06": 0.12, "DD-PBE0": 0.53, "HISS": 0.42, "HSE06, relaxed": 0.17}, "from charge +2 to +1": {"r²SCAN": -1.05, "HSE06": -1.17, "DD-PBE0": -1.56, "HISS": -1.49, "HSE06, relaxed": -1.19}}, "notes": ["At charge +1, the film doesn't go back once the defect is undone, but in r²SCAN stays 0.18 eV over where it began.", "At charge 0, in r²SCAN, HSE06 and relaxed HSE06, the highest filled level lies over the conduction edge or within 0.6 eV of it, so in a larger cell the band may take its electrons.", "At charge −1, in r²SCAN, the highest filled level lies over the conduction edge or within 0.3 eV of it, so in a larger cell the band may take its electrons.", "At charge −1, a start whose charge was trapped further off, and so doesn't count as this defect's, lay 0.5 eV lower in the search.", "At charge −1, the film doesn't go back once the defect is undone, but in r²SCAN stays 0.17 eV over where it began."], "note_on_the_runs": "A run of rough relaxations has up to four, with the time of all and the steps of the longest.", "run_times": ["rough r²SCAN relaxations of a search, in our DFT code, 55 runs (174 atoms): 93 to 2,813 s each on 4 vCPUs (AMD EPYC, Intel Xeon).", "relaxations with a learned potential, and not DFT, 2 runs (174 atoms): 8 s each on one shared H100.", "r²SCAN relaxation and single point, in our DFT code, 6 runs (174 atoms): 208 to 633 s each on 8 vCPUs (AMD EPYC, Intel Xeon).", "single points in HSE06, DD-PBE0, HISS, with the search for lower states, in our DFT code, 4 runs (174 atoms): 42 to 79 s each on one H100.", "HSE06 relaxation and single point, in our DFT code, 4 runs (174 atoms): 24 to 41 s each on one H100.", "r²SCAN force constants by finite differences, in our DFT code, 3 runs (174 atoms): 203 to 212 s each on 8 vCPUs (AMD EPYC).", "the molecule O₂ in each method, in our DFT code (2 atoms): 42 s on one H200.", "the molecule H₂ in each method, in our DFT code (2 atoms): 59 s on one H200.", "single points in r²SCAN, HSE06, DD-PBE0, HISS, with the search for lower states, in our DFT code (174 atoms): 132 s on one H100.", "single points in HSE06, with the search for lower states, in our DFT code (174 atoms): 39 s on one H100."]}